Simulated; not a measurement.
{"formula": "BaNd2PdO5", "space_group": "P4/mbm", "property": "phonon spectrum", "method": {"name": "harmonic phonons by finite displacements in r²SCAN", "program": "Our DFT code for the forces and phonopy 4.13 for the interpolation, with our own scripts for the force constants and sums", "known_error": "In our tests of r²SCAN on insulators without moments, the highest optical frequency at Γ, without any longitudinal shift, was typically 1.3% from the measured one (91 crystals) and the entropy at 298 K 1.2% (62), with nine in ten within about 6 and 4%, but one soft polar mode was 30% too low."}, "notes": ["The force constants are from frozen waves at 6 distinct wavevectors, on a superlattice that is at least 11 Å across.", "The LO–TO splitting is from Born charges and ε∞ found by perturbation theory in our DFT code with r²SCAN.", "The sums over the modes are given whether or not the crystal survives to each temperature, and leave out anharmonicity and thermal expansion.", "The sums also lack the part of the 4f electrons that are held in the core.", "An instability between the calculated wavevectors could be missed, as could a weak one to a uniform strain.", "The Debye temperature is that of a Debye spectrum with the same mean frequency, and can lie far from the usual one, which rests on the sound waves.", "The dispersion's lines are in the reciprocal axes of the conventional cell, and run from Γ up to the wave that doubles the primitive cell. A point with * is interpolated, which is least sure for the lowest branches, and can make a real mode imaginary. At ζ = 0 the longitudinal modes have their shift for that direction.", "Our tests of these vibrations against measurement had no crystal with a partly filled 4f shell in the core.", "The remaining notes are on the crystal's structure and ground state.", "Nd is calculated as trivalent, with its 4f electrons held in the core, so their moment and levels are left out. Its PAW file is pslibrary's, regenerated with an added f projector that was set by agreement with VASP.", "The gap in r²SCAN is usually too narrow, but the 4f levels that are left out, above all Pr's and Tb's, can really lie inside a wide gap, and make the real one narrower still."], "structure": {"cell": {"a": 6.763, "c": 5.92}, "sites": [["Ba", "2a", 0, 0, 0], ["Nd", "4h", 0.1725, 0.6725, 0.5], ["Pd", "2d", 0, 0.5, 0], ["O", "2b", 0, 0, 0.5], ["O", "8k", 0.3594, 0.8594, 0.25]], "relaxed_in": "r²SCAN", "starting_structure": "a measured one from the Crystallography Open Database"}, "values": {"has_imaginary_modes": false, "highest_frequency_cm-1": 689, "optical_frequencies_at_gamma_cm-1": [81, 84, 84, 84, 86, 88, 88, 115, 120, 120, 126, 126, 127, 156, 156, 161, 169, 169, 173, 173, 189, 189, 200, 219, 233, 233, 233, 236, 236, 236, 260, 284, 326, 326, 334, 334, 341, 346, 351, 371, 380, 421, 421, 574, 582, 602, 602, 640, 640, 676, 689], "frequencies_at_zone_boundary_cm-1": {"X": [59, 59, 65, 65, 89, 89, 94, 94, 100, 100, 118, 118, 121, 121, 135, 135, 147, 147, 157, 157, 164, 164, 179, 179, 198, 198, 206, 206, 226, 226, 233, 233, 290, 290, 312, 312, 345, 345, 349, 349, 351, 351, 397, 397, 420, 420, 577, 577, 603, 603, 656, 656, 686, 686], "Z": [62, 62, 68, 70, 70, 80, 80, 86, 97, 100, 118, 118, 120, 131, 131, 136, 162, 164, 164, 169, 169, 177, 181, 181, 184, 187, 210, 231, 231, 238, 254, 275, 278, 278, 278, 304, 304, 327, 331, 331, 361, 366, 398, 406, 423, 423, 579, 579, 623, 645, 645, 650, 678, 683], "M": [65, 65, 73, 73, 93, 93, 97, 97, 101, 101, 111, 111, 113, 113, 127, 127, 145, 145, 151, 151, 172, 172, 180, 180, 188, 188, 193, 193, 194, 194, 262, 262, 300, 300, 321, 321, 345, 345, 350, 350, 356, 356, 360, 360, 452, 452, 578, 578, 602, 602, 640, 640, 689, 689], "R": [71, 71, 75, 75, 76, 76, 96, 96, 110, 110, 119, 119, 125, 125, 136, 136, 145, 145, 169, 169, 177, 177, 188, 188, 211, 211, 218, 218, 221, 221, 257, 257, 265, 265, 308, 308, 319, 319, 359, 359, 364, 364, 382, 382, 407, 407, 579, 579, 634, 634, 659, 659, 660, 660], "A": [73, 73, 76, 76, 81, 81, 86, 86, 115, 115, 120, 120, 125, 125, 162, 162, 162, 162, 165, 165, 176, 176, 197, 197, 207, 207, 209, 209, 217, 217, 221, 221, 297, 297, 308, 308, 323, 323, 356, 356, 358, 358, 363, 363, 410, 410, 579, 579, 644, 644, 650, 650, 658, 658]}, "dispersion_cm-1": {"(ζ, 0, 0)": {"ζ = 0": [0, 0, 0, 81, 84, 84, 84, 86, 89, 92, 115, 120, 120, 126, 127, 140, 156, 161, 165, 169, 169, 173, 173, 189, 197, 200, 219, 233, 233, 236, 236, 236, 260, 284, 293, 326, 328, 334, 341, 346, 351, 371, 380, 410, 421, 430, 574, 582, 602, 602, 640, 676, 680, 689], "ζ = 1/4*": [32, 38, 60, 76, 78, 87, 88, 90, 92, 104, 106, 116, 119, 127, 135, 143, 145, 149, 163, 166, 169, 173, 178, 182, 194, 198, 217, 218, 221, 233, 234, 236, 282, 286, 292, 333, 333, 335, 344, 348, 352, 364, 382, 407, 420, 426, 575, 581, 603, 603, 645, 669, 683, 688], "ζ = 1/2": [59, 59, 65, 65, 89, 89, 94, 94, 100, 100, 118, 118, 121, 121, 135, 135, 147, 147, 157, 157, 164, 164, 179, 179, 198, 198, 206, 206, 226, 226, 233, 233, 290, 290, 312, 312, 345, 345, 349, 349, 351, 351, 397, 397, 420, 420, 577, 577, 603, 603, 656, 656, 686, 686]}, "(ζ, ζ, 0)": {"ζ = 0": [0, 0, 0, 81, 84, 84, 84, 86, 89, 92, 115, 120, 120, 126, 127, 140, 156, 161, 165, 169, 169, 173, 173, 189, 197, 200, 219, 233, 233, 236, 236, 236, 260, 284, 293, 326, 328, 334, 341, 346, 351, 371, 380, 410, 421, 430, 574, 582, 602, 602, 640, 676, 680, 689], "ζ = 1/4*": [44, 45, 73, 76, 79, 85, 88, 91, 105, 107, 110, 111, 118, 123, 129, 145, 145, 148, 156, 162, 173, 175, 175, 178, 189, 191, 198, 208, 210, 226, 233, 253, 286, 296, 307, 327, 339, 341, 348, 349, 351, 359, 364, 398, 431, 440, 575, 580, 602, 603, 641, 661, 686, 689], "ζ = 1/2": [65, 65, 73, 73, 93, 93, 97, 97, 101, 101, 111, 111, 113, 113, 127, 127, 145, 145, 151, 151, 172, 172, 180, 180, 188, 188, 193, 193, 194, 194, 262, 262, 300, 300, 321, 321, 345, 345, 350, 350, 356, 356, 360, 360, 452, 452, 578, 578, 602, 602, 640, 640, 689, 689]}, "(0, 0, ζ)": {"ζ = 0": [0, 0, 0, 81, 84, 84, 86, 89, 89, 115, 115, 120, 120, 126, 126, 127, 156, 156, 161, 169, 169, 173, 173, 189, 189, 207, 219, 233, 233, 233, 236, 236, 236, 284, 296, 326, 326, 334, 334, 341, 346, 371, 380, 395, 421, 421, 574, 602, 602, 640, 640, 676, 685, 689], "ζ = 1/4*": [38, 38, 74, 76, 78, 78, 86, 87, 87, 110, 117, 117, 118, 119, 131, 131, 156, 156, 162, 174, 177, 177, 179, 192, 192, 199, 210, 210, 211, 236, 247, 267, 267, 281, 285, 319, 319, 330, 330, 337, 354, 366, 390, 400, 422, 422, 589, 589, 592, 644, 644, 676, 677, 684], "ζ = 1/2": [62, 62, 68, 70, 70, 80, 80, 86, 97, 100, 118, 118, 120, 131, 131, 136, 162, 164, 164, 169, 169, 177, 181, 181, 184, 187, 210, 231, 231, 238, 254, 275, 278, 278, 278, 304, 304, 327, 331, 331, 361, 366, 398, 406, 423, 423, 579, 579, 623, 645, 645, 650, 678, 683]}}, "density_of_states": {"bin_width_cm-1": 40, "percent_of_modes": [0, 8, 13, 13, 13, 10, 4, 6, 10, 5, 4, 0, 0, 0, 4, 3, 6, 2]}, "mean_frequency_cm-1": 270, "mean_frequency_by_element_cm-1": {"Ba": 88, "Nd": 146, "Pd": 209, "O": 368}, "debye_temperature_of_the_mean_frequency_K": 518, "widest_gap_cm-1": 122, "branch_groups": [{"branches": 46, "range_cm-1": [0, 452], "kinetic_energy_percent": {"O": 49, "Nd": 26, "Ba": 13, "Pd": 12}}, {"branches": 8, "range_cm-1": [574, 689], "kinetic_energy_percent": {"O": 94}}], "zero_point_energy_meV_per_atom": 50.2, "vibrational_free_energy_meV_per_atom": {"50 K": 50, "100 K": 47, "200 K": 33, "298 K": 11, "600 K": -99, "1000 K": -300}, "vibrational_entropy_J_per_K_mol_atoms": {"50 K": 2.4, "100 K": 8.0, "200 K": 18.3, "298 K": 26.2, "600 K": 42.0, "1000 K": 54.4}, "isochoric_heat_capacity_J_per_K_mol_atoms": {"50 K": 5.1, "100 K": 11.5, "200 K": 18.1, "298 K": 21.0, "600 K": 23.8, "1000 K": 24.5}, "isochoric_specific_heat_at_298_K_J_per_g_K": 0.309, "mean_on_site_force_constant_N_per_m": {"Ba": 73, "Nd": 218, "Pd": 387, "O": 156}, "rms_displacement_along_one_axis_at_298_K_Å": {"Ba": 0.094, "Nd": 0.065, "Pd": 0.061, "O": 0.093}, "rms_displacement_along_one_axis_at_0_K_Å": {"Ba": 0.039, "Nd": 0.031, "Pd": 0.032, "O": 0.061}, "rms_displacement_by_axis_at_298_K_Å": {"Ba": {"c": 0.098, "perpendicular to c": 0.092}, "Nd": {"c": 0.07, "perpendicular to c": 0.063}, "Pd": {"c": 0.053, "perpendicular to c": 0.065}, "O": {"c": 0.089, "perpendicular to c": 0.095}}}, "ground_state": {"method": "r²SCAN", "program": "our DFT code", "energy_above_hull_meV_per_atom": 0, "magnetic_order_without_4f_moments": "none"}, "notes_on_the_results": {"notes": ["The optical frequencies at Γ are without the shift of the longitudinal modes, which takes none above the highest.", "The zone's boundary is listed only where a wave doubles the cell. The softest mode there has 52% of its kinetic energy on Ba and 34% on Nd, and moves the atoms mostly along c. Ba moves furthest."]}, "run_times": {"this_property": ["Our DFT code, r²SCAN single point (18 atoms, 64 k-points): 23 s on 4 vCPUs (AMD EPYC).", "Our DFT code, r²SCAN single point, 42 runs: from 14 s (18 atoms, 64 k-points) to 39 s (36 atoms, 32 k-points) on 16 vCPUs (AMD EPYC), summing to 19 min.", "Our DFT code, r²SCAN DFPT permittivity and Born charges with their ground state (18 atoms, 48 k-points, 96-point k-mesh for the field's response in a reduced basis): 1.8 min on 16 vCPUs (AMD EPYC).", "phonopy, phonon spectrum and thermal properties from given force constants (18 atoms): 3 s on 4 vCPUs (AMD EPYC).", "phonopy, phonon density of states from given force constants (18 atoms): 2 s on 4 vCPUs (AMD EPYC).", "phonopy, phonon dispersion from given force constants (18 atoms): 2 s on 4 vCPUs (AMD EPYC).", "Together these used 5.6 vCPU-hours."]}}